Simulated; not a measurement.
{"formula": "RbSn2VBr8", "space_group": "P-1", "property": "band gap", "method": {"name": "HSE06, without phonons or spin–orbit coupling, but for the values that name the coupling", "program": "dft", "known_error": "In our tests on 44 magnetic insulators of 3d metals, HSE06 missed the measured gap, mostly an edge of absorption, by 0.7 eV on average, and was usually too wide."}, "notes": ["The least direct gap is taken within one spin.", "HSE06's band edges were sought on its k-mesh, at points where the ground state's bands lie at or near their edges, and where its own levels pointed to a narrower gap. So a place that symmetry doesn't fix is usually taken from those bands, and is only rough.", "HSE06 can hold up moments and open a false gap in a compound that is really a metal, as many with one d electron or a mixed valence are.", "That is with the moments along c, and is only an estimate, since a magnet's band edges may be other states in the two methods.", "Coordinates of k are in the reciprocal axes of the conventional cell.", "The remaining notes are on the crystal's structure and ground state.", "r²SCAN+U+rVV10 can choose the wrong magnetic order, or give one to a crystal that really has none."], "caution": "The crystal's structure or ground state is in some doubt; see the notes after the results.", "structure": {"cell": {"a": 7.285, "b": 6.731, "c": 8.269, "alpha": 106.44, "beta": 90.39, "gamma": 89.8}, "sites": [["Rb", "1a", 0, 0, 0], ["Sn", "2i", 0.4408, 0.4802, 0.7366], ["V", "1g", 0, 0.5, 0.5], ["Br", "2i", 0.0648, 0.3901, 0.7738], ["Br", "2i", 0.2446, 0.2485, 0.352], ["Br", "2i", 0.2404, 0.7823, 0.5976], ["Br", "2i", 0.5734, 0.2294, 0.9578]], "relaxed_in": "r²SCAN+U+rVV10 (U = 1 eV on V)", "starting_structure": "a calculated one from the Alexandria database"}, "values": {"band_gap_eV": 1.8, "gap_type": "indirect", "valence_top_at": "near k = (0.44, 0.27, −0.41)", "conduction_bottom_at": "Γ", "least_direct_gap_eV": 1.93, "least_direct_gap_at": "zone-boundary point k = (0, 0, 0.5)", "band_gap_with_spin_orbit_eV": 1.78, "sizes_of_the_largest_moments_within_atomic_spheres_μB": {"V": 1.84}}, "ground_state": {"method": "r²SCAN+U+rVV10", "program": "dft", "energy_above_hull_meV_per_atom": 40, "band_gap_eV": 0.97, "band_gap_with_spin_orbit_eV": 0.95, "magnetic_order": "ferromagnetic", "kind_of_order_is_decided_in_this_method": false}, "notes_on_the_results": {"notes": ["Both edges belong to the majority spin.", "The gap with spin–orbit coupling is HSE06's, less the 0.02 eV that the coupling takes from the gap in r²SCAN+U+rVV10 on this structure.", "The remaining notes are on the crystal's structure and ground state.", "The crystal's relaxation moved far from the starting structure.", "The magnetic order is undecided, since the lowest states are too close to rank with confidence.", "The gap depends on the order: in r²SCAN+U+rVV10 and on the same k-points, another state, with opposed spins and no net moment, has a gap that is 0.06 eV wider."]}, "run_times": {"this_property": ["HSE06 single point with band energies (12 atoms, 3×3×3 k-mesh, bands at 10 k-points, spin-polarised): 2.0 min on 16 vCPUs (Intel Xeon)."]}}